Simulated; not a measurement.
{"material": "amorphous Zr₆₁W₃₉", "nominal_atomic_percent": {"W": 39.0, "Zr": 61.0}, "how_its_cells_were_made": "The learned potential PET-MAD-S 1.6 cooled 6 melts of about 100 atoms (starting temperature 2400 to 2800 K) at 19 to 59 K/ps, with its pressure corrected to DFT's, to 45% of their starting temperature, and then to 300 K in a few ps. VASP, in r²SCAN at one k-point, without spin, then relaxed each glass's atoms and volume at 0 K. So fast a quench leaves more disorder than a real glass has, and the composition may really crystallise or unmix.", "cell": "Number 3 of 6. One cell's values scatter about the glass's.", "atoms_in_the_cell": {"W": 39, "Zr": 61}, "structure": {"method": "A learned potential's quench, relaxed in r²SCAN by VASP.", "cubic_cell_side_angstrom": 12.694, "positions_angstrom": {"W": [[10.81, 1.72, 12.52], [6.52, 9.39, 10.3], [12.64, 12.69, 11.27], [0.13, 10.28, 2.42], [9.02, 8.29, 8.57], [0.3, 3.07, 3.73], [8.82, 1.78, 4.28], [0.8, 0.4, 3.35], [8.88, 0.14, 6.56], [5.56, 10.23, 4.76], [1.52, 8.05, 3.41], [7.74, 9.51, 3.17], [0.42, 7.6, 5.93], [5.55, 4.22, 10.97], [3.71, 11.13, 6.65], [1.93, 6.75, 7.87], [1.58, 12.45, 5.78], [0.63, 10.2, 5.1], [12.31, 10.02, 12.39], [2.68, 0.63, 11.4], [4.01, 2.26, 9.87], [6.64, 1.77, 5.91], [8.69, 7.15, 4.03], [0.18, 5.4, 9.63], [8.56, 1.08, 11.43], [1.59, 11.72, 0.71], [1.87, 10.8, 10.76], [2.59, 6.01, 2.06], [4.52, 5.65, 3.74], [6.3, 11.88, 6.82], [12.53, 7.77, 1.25], [4.41, 3.38, 5.33], [6.23, 7.63, 4.87], [10.93, 1.76, 2.69], [11.97, 7.43, 8.43], [11.63, 12.31, 1.25], [7.43, 12.18, 4.29], [1.91, 2.3, 5.59], [10.15, 11.8, 11.61]], "Zr": [[4.62, 6.07, 6.88], [5.52, 4.07, 1.14], [2.17, 5.32, 5.14], [8.55, 11.11, 8.89], [10.58, 11.76, 4.1], [5.76, 11.49, 2.15], [2.89, 10.74, 3.35], [4.53, 6.67, 12.48], [9.91, 9.91, 1.33], [10.33, 6.65, 6.19], [3.21, 3.45, 12.36], [12.39, 4.51, 6.89], [9.7, 5.62, 8.99], [0.74, 2.81, 10.52], [6.99, 1.15, 8.9], [11.7, 4.19, 1.32], [7.05, 4.46, 4.78], [9.17, 9.04, 11.19], [11.68, 10.26, 9.66], [7.62, 6.5, 6.93], [10.06, 4.28, 4.15], [8.36, 9.66, 5.9], [2.46, 3.76, 7.9], [3.25, 5.56, 9.99], [11.09, 8.61, 3.88], [1.15, 8.08, 10.61], [5.89, 3.82, 7.97], [8.69, 0.16, 1.63], [7.2, 11.41, 11.83], [5.74, 1.4, 12.06], [1.49, 0.42, 8.67], [6.41, 6.69, 9.68], [4.64, 11.71, 9.5], [11.09, 9.59, 6.8], [1.06, 5.6, 12.35], [5.85, 9.11, 7.57], [10.5, 1.28, 9.32], [8.68, 3.39, 1.3], [10.67, 4.11, 11.23], [11.21, 7.16, 11.3], [4.14, 1.22, 7.35], [9.9, 6.74, 1.46], [12.43, 5.91, 3.57], [3.86, 8.72, 9.87], [6.23, 1.99, 2.95], [7.99, 5.99, 12.02], [4.35, 0.38, 4.57], [3.31, 8.43, 5.58], [4.63, 8.35, 2.6], [7.02, 6.22, 2.22], [8.98, 3.16, 7.05], [11.67, 12.1, 7.26], [4.27, 10.78, 12.41], [11.52, 1.68, 5.69], [3.54, 0.82, 1.55], [2.92, 3.25, 2.85], [8.0, 3.49, 10.38], [2.31, 8.79, 0.68], [0.79, 1.9, 0.81], [1.5, 9.79, 7.92], [6.75, 8.76, 0.47]]}}, "density": {"method": "The volume that VASP's r²SCAN gave after the learned potential's quench.", "known_error": "Against 31 measured amorphous metals it was 3% high on average, and its root-mean-square error in a change was 9%.", "g_per_cm3": 10.3}, "resistivity": {"method": "Calculated by the Kubo–Greenwood formula, in r²SCAN without spin, by our plane-wave PAW DFT code, at 500 eV on a shifted 3×3×3 mesh. The formula's delta function is broadened to a half-width of 0.1 eV at 1/e of its height. The conductivity is averaged over the axes. The structure is VASP's relaxed one, with no thermal motion, so the temperature enters only by the Fermi function. Spin–orbit coupling, localisation beyond the cell, and a real sample's impurities, voids and surfaces are left out.", "known_error": "It narrowly missed our bar on 93 measured amorphous metals with under 40% of Mn, Fe and Co. It was about 10% low on average, and the root-mean-square error of the logarithm was 26% (32% among films), against 53% for one constant. By a split made afterwards, the 71 that are based on transition metals give 21% against 28%, with 83% of clearly different pairs in the right order, where our bar is 85%. All ten that measure over 300 µΩ cm came out at 0.4 to 0.7 of that. Only one of the 93 held nitrogen, and none was a boride or phosphide of an early transition metal.", "cautions": ["Some of these results are doubtful; see the notes after them."], "at_300_k_microohm_cm": 153.0, "at_other_broadenings_microohm_cm": {"0.05 eV": 159.0, "0.2 eV": 149.0, "0.4 eV": 144.0}, "notes_on_the_results": {"cautions": ["In this cell, Bragg reflections are stronger than in most of our glasses, and such partial order can lower the resistivity.", "In this cell, the program found no broadening at which the conductivity is level at 300 K.", "Among the checked alloys that were calculated at 100 to 200 µΩ cm, one constant did as well as this method (22%), so a small difference from another such alloy may not be real."]}}, "density_of_states": {"method": "Our sums over the same levels, in r²SCAN without spin, by our plane-wave PAW DFT code, each broadened by exp(−x²/s²) with s = 0.15 eV, and counting both spins.", "known_error": "It wasn't checked against measurements. A measured Sommerfeld coefficient is larger than the bare one, by the electrons' coupling to vibrations and spins.", "at_the_fermi_level_per_ev_and_atom": 0.94}, "run_times": ["r²SCAN ground state and Kubo–Greenwood sums in our DFT code (100 atoms): 353 s on 16 vCPUs (AMD EPYC)."]}